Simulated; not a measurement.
{"formula": "RbK2CdBr5", "space_group": "I4/mcm", "property": "effective masses", "method": {"name": "r²SCAN+rVV10 without spin–orbit coupling or phonons, as the bare bands' conductivity masses, averaged over each edge's carriers at 300 K", "program": "The DFT code and BoltzTraP2 26.3.1", "known_error": "We have no test on bands as narrow as its holes', whose masses depend strongly on the functional, and whose real carriers often hop as small polarons, while in our tests the electrons' masses of 12 semiconductors were 8% off HSE06's."}, "notes": ["A carrier's mass is the harmonic mean over directions.", "The distance to the next band is the least at one k-point, among the states within 0.1 eV of the edge.", "A density-of-states mass gives the effective density of states at 300 K, and can lie under the conductivity mass where a band isn't parabolic.", "Coordinates of k are in the reciprocal axes of the conventional cell.", "The remaining notes are on the crystal's structure and ground state.", "The gap of a halide in r²SCAN+rVV10 is typically 25 to 35% too narrow, by our tests."], "structure": {"cell": {"a": 8.773, "c": 15.436}, "sites": [["Rb", "4a", 0, 0, 0.25], ["K", "8h", 0.1528, 0.6528, 0], ["Cd", "4b", 0, 0.5, 0.25], ["Br", "4c", 0, 0, 0], ["Br", "16l", 0.1598, 0.6598, 0.357]], "relaxed_in": "r²SCAN+rVV10", "starting_structure": "a calculated one from the Alexandria database"}, "values": {"electron_mass_mₑ": 0.48, "electron_masses_by_direction_mₑ": {"in the ab plane": 0.5, "along c": 0.44}, "electron_density_of_states_mass_mₑ": 0.46, "effective_density_of_conduction_states_at_300_K_per_cm3": 7.8e+18, "conduction_bottom_at": "Γ", "distance_to_the_next_conduction_band_eV": 1.04, "hole_mass_mₑ": 3.8, "hole_masses_by_direction_mₑ": {"in the ab plane": 3.3, "along c": 5.2}, "hole_density_of_states_mass_mₑ": 3.0, "effective_density_of_valence_states_at_300_K_per_cm3": 1.3e+20, "valence_top_at": "zone-boundary point k = (0, 0, 1)", "distance_to_the_next_valence_band_eV": 0.11}, "ground_state": {"method": "r²SCAN+rVV10", "program": "dft", "energy_above_hull_meV_per_atom": 32, "magnetic_order": "none"}, "run_times": {"this_property": ["r²SCAN+rVV10 single point with band energies, 5 runs (18 atoms, 16 k-points): from 9 s (bands at 18 k-points) to 37 s (bands at 320 k-points) on 16 vCPUs (Intel Xeon), summing to 2.5 min.", "BoltzTraP2, band interpolation and Boltzmann transport (18 atoms, 7 bands, 163 irreducible k-points): 3 s on 4 vCPUs (AMD EPYC).", "Together these used 40 vCPU-minutes."]}}